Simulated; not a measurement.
{"formula": "Na2BiPaO6", "space_group": "R3", "property": "refractive index and optical absorption", "method": {"name": "r²SCAN by independent particles, moved to HSE06's gap, without excitons, local fields, phonons or spin–orbit coupling", "program": "dft", "known_error": "In our tests on 54 crystals with direct gaps over 1.2 eV, it missed the refractive index measured below the gap by 3% on average, while Abbe numbers were about a quarter too high, and absorption near the edge was often only half the measured."}, "notes": ["If p, d or f levels of Bi and Pa form a band edge, spin–orbit coupling mixes them, which can brighten a weak or forbidden transition, though not one that parity forbids. r²SCAN misplaces the f levels of Pa, so the transitions from or to them are unreliable.", "The onsets share the error of HSE06's gap. In our three tests on gaps that end in an empty f level, HSE06 without spin–orbit coupling lay 0 to 1.1 eV above the measured optical gap.", "Coordinates of k are in the reciprocal axes of the conventional cell.", "The remaining notes are on the crystal's structure and ground state.", "Few compounds of Pa have been made, so a missing competing phase is likelier than usual.", "Where empty 5f levels set the gap, that in r²SCAN can be far narrower than a hybrid functional's, and we haven't tested it against measurement.", "With spin–orbit coupling a gap in r²SCAN is usually too narrow, so it needn't be nearer the real one than the gap without."], "caution": "Some of these results are doubtful; see the notes after them.", "values": {"refractive_index_at_long_wavelengths": 2.05, "electronic_permittivity": 4.21, "refractive_index_at_589_nm": 2.13, "birefringence_at_long_wavelengths": 0.003, "birefringence_at_589_nm": 0.004, "abbe_number": 16, "onset_of_direct_absorption_at_1_per_μm_eV": 3.61, "onset_above_band_gap_eV": 0.46, "onset_of_direct_absorption_at_10_per_μm_eV": 3.67, "direct_absorption_at_589_nm_per_μm": 0, "efficiency_of_an_ideal_solar_cell_0.5_μm_thick_by_direct_absorption_percent": 0.7}, "structure": {"cell": {"a": 5.761, "c": 14.637}, "sites": [["Na", "3a", 0, 0, 0], ["Na", "3a", 0, 0, 0.4995], ["Bi", "3a", 0, 0, 0.7278], ["Pa", "3a", 0, 0, 0.2284], ["O", "9b", 0.0737, 0.3359, 0.8052], ["O", "9b", 0.0788, 0.7319, 0.3071]], "relaxed_in": "r²SCAN", "starting_structure": "a calculated one from the Alexandria database"}, "ground_state": {"method": "r²SCAN", "program": "dft", "energy_above_hull_meV_per_atom": 27, "magnetic_order": "none"}, "notes_on_the_results": {"notes": ["Every transition is moved up by 1.00 eV, which makes the least direct gap 3.61 eV, as in HSE06. The band gap in HSE06 is 3.15 eV, and without phonons nothing is absorbed between the two.", "The transition across r²SCAN's least direct gap, at a point near k = (0.37, −0.09, 1.45), is weak: its Kane energy 2|p|²/m is 0.12 eV, as a mean over polarisations (0.18 across c and 0.00 along c). No transition at that point up to 3.0 eV higher has a mean Kane energy of 1 eV. But absorption is strong just above that gap, so the transition across the least direct gap doesn't describe the edge.", "Up to 11 eV, the mean ε₂, smoothed by 0.1 eV, has 7 peaks, of which the lowest in energy and the most prominent are 3.4 at 3.9 eV, 3.6 at 5.8 eV, 5.7 at 7.1 eV and 5.4 at 10.4 eV.", "Sunlight (AM1.5G) offers 1.2 mA/cm² above the band gap of 3.15 eV, of which a film 500 nm thick on a mirror, with no reflection at its front, absorbs 0.3 by direct transitions. With only the radiative loss of a perfect absorber with that gap, a film's efficiency would be 0.7%. With so indirect a gap a real film also absorbs with a phonon's help, as silicon does, and could be far more efficient.", "Spin–orbit coupling, which is left out, narrows the least direct gap by 0.12 eV, and may move the onsets by as much."]}, "run_times": {"this_property": ["HSE06 single point with band energies (10 atoms, 4×4×4 k-mesh, bands at 1 k-point): 20 s on 16 vCPUs (AMD EPYC).", "r²SCAN single point with independent-particle optics (10 atoms, 5×5×5 k-mesh, 84 bands, k·p interpolation between the k-points): 82 s on 4 vCPUs (Intel Xeon).", "r²SCAN single point with independent-particle optics (10 atoms, 5×5×5 k-mesh, 1 k-point for the optics, 29 empty bands): 39 s on 4 vCPUs (Intel Xeon).", "Together these used 13 vCPU-minutes."]}}